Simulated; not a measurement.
{"material": "amorphous SiO₂/largely crystalline HfO₂ with an oxide layer of 50% Nd and 50% Sc", "family": "dipole layers between amorphous silica and largely crystalline hafnia", "design": {"dopant": "Sc", "codopant": "Nd", "share": 50}, "added_cations_1e14_per_cm2": {"Nd": 3.63, "Sc": 3.63}, "method": "Learned potentials made this structure. NEP89 quenched the two films, and PET-MAD relaxed them, and then, with every mass set to 25 u, melted the middle of the stack at 5000 K, held it at 3200 K for 4.5 ps, cooled it to 1400 K in 9 ps and then to 100 K, and relaxed it. r²SCAN in our DFT code at 500 eV (PAW, Γ point, dipole correction) then relaxed it for up to 12 steps, towards 0.12 eV/Å. Atoms tagged 0 stayed where the potentials put them, and those tagged 2 moved as one body. The undoped stacks' and crystalline oxides' values were calculated beforehand in our DFT code, with the same PAW files. A threshold shift is the vacuum step of a blank, which is the same stack with a layer of HfO₂, less this stack's. The learned potential is poor for open 4f shells, so it melted La in place of Nd, and only the DFT relaxation tells the two apart. There Nd is trivalent, with its 4f electrons held in the core, so their levels are left out of the gap.", "check_against_measurements": "This method missed its check: for six elements, differences between mean shifts were 0.32 V off, where 0.25 was allowed and predicting no change gives 0.44. That supports a large change's direction, and not its size. The other quantities are unchecked. No measured shift was compared for Nd. Measured with Sc alone, in other stacks: −0.05 V for a whole film of its oxide, with fixed charge taken out (Adachi et al., ECS Transactions 11(4), 157, 2007).", "limits": "There is no silicon channel, gate metal or fixed charge, and the layer was put at the interface by hand. The potentials have no explicit long-range electrostatics. PET-MAD's energies favour large dipoles more than r²SCAN's do, so it probably exaggerates differences between layers. The slab's free faces can set its gap. The melt's height is fixed by an assumed volume for each oxide, which the added thickness mostly repeats.", "note": "This is one small glass. Its step scatters from glass to glass by 0.6 to 1.2 V, depending on the layer, so only the mean of many is a prediction. A state's shares are as our DFT code divides it among the atoms, and another division would give other shares.", "caution": "Some of these results are doubtful; see the notes after them.", "zero_of_the_shifts": "The blank only adds HfO₂ to HfO₂, which should shift nothing, yet its vacuum step lies 0.26 ± 0.05 V from that of the stack with no layer, for an unknown cause. So the zero of these shifts is unsure by about that much, and those from the blank were mostly more negative than the measured ones.", "threshold_shift_of_all_cells_V": {"mean": -0.433, "standard_error": 0.063, "cells": 128, "mean_from_the_stack_with_no_layer": -0.168}, "r2SCAN": {"vacuum_step_hafnia_less_silica_eV": -1.621, "slab_gap_eV": 3.907, "highest_filled_state_shares": {"O": 0.94, "Si": 0.04, "Hf": 0.0, "Nd": 0.02, "Sc": 0.0}, "lowest_empty_state_shares": {"O": 0.36, "Si": 0.01, "Hf": 0.31, "Nd": 0.02, "Sc": 0.3}, "threshold_shift_V": 0.121, "largest_force_left_eV_per_angstrom": 0.334, "dopants": {"Nd": {"effective_coordination_number": 6.11, "oxygen_bond_angstrom": 2.403, "share_of_its_oxygens_on_Si": 0.71, "share_of_its_oxygens_on_Hf": 0.38}, "Sc": {"effective_coordination_number": 4.95, "oxygen_bond_angstrom": 2.075, "share_of_its_oxygens_on_Si": 0.41, "share_of_its_oxygens_on_Hf": 0.76}}, "Si_O_Si_bridges": 38, "oxygens_on_one_Si": 20, "O_O_bonds": 0}, "structure_from_the_learned_potentials": {"cell_angstrom": [10.5, 10.5, 29.0], "elements": "O Si O O O O Si O O O Si O O O Si O O Si O Si O Si O O O Si O Si Si O Si Si O O O O Si O O O O O Si O O O O O Si Si Si Si O O O O O O O O Si O O Si Si Si O O Si O Si O O Hf O Hf Hf Hf Hf O Hf O Hf Hf O O Hf O Hf O Hf O Hf O O Hf O O O Hf O Hf O O O O O O O O O O Hf O O O O O O O O O O O Hf Hf Hf O Hf O O Hf O O O O Hf O Hf O Hf O O O Nd O O O Nd O O Sc Nd O Sc Sc O O Sc O O O Nd O", "tags": "01010000100110100100010101110100001000111101111011010101101111101001001111221122122112121211222211111221222112212122211112221221111212111222212111111111111111111111", "positions_angstrom": [[2.121, 7.28, 5.245], [6.552, 8.488, 9.95], [10.264, 1.556, 7.98], [7.935, 2.394, 19.269], [2.691, 8.242, 7.735], [8.355, 8.876, 6.8], [4.831, 10.38, 6.129], [0.05, 10.174, 6.019], [6.955, 0.99, 13.265], [6.27, 8.581, 8.368], [0.687, 0.964, 6.756], [2.823, 9.162, 11.757], [1.377, 2.689, 10.013], [10.127, 7.461, 5.616], [1.87, 8.875, 13.07], [0.096, 8.623, 8.032], [5.405, 4.219, 6.395], [5.867, 5.481, 10.109], [1.073, 3.748, 7.585], [0.381, 2.865, 8.739], [3.674, 9.359, 5.55], [8.487, 3.838, 10.593], [3.021, 3.514, 5.722], [5.302, 9.265, 10.654], [0.8, 4.905, 5.261], [7.013, 4.343, 16.528], [8.032, 8.928, 10.296], [5.726, 10.494, 13.736], [0.868, 6.426, 5.829], [7.642, 5.872, 16.421], [1.425, 3.586, 6.01], [3.498, 0.993, 8.352], [4.831, 1.484, 5.655], [4.603, 10.494, 7.721], [3.948, 9.219, 17.782], [6.742, 6.724, 6.638], [9.913, 8.779, 6.57], [4.023, 2.496, 7.954], [3.49, 0.594, 9.964], [3.733, 4.643, 13.807], [8.054, 0.081, 15.872], [8.59, 8.165, 15.108], [6.857, 8.356, 6.882], [4.722, 5.094, 11.216], [0.782, 7.744, 12.696], [9.539, 3.572, 9.402], [8.021, 2.455, 11.388], [1.055, 6.288, 7.448], [4.32, 4.057, 12.397], [7.103, 2.514, 12.751], [1.317, 7.613, 8.338], [7.968, 8.407, 13.567], [0.813, 2.128, 5.607], [1.246, 10.268, 13.573], [2.126, 0.716, 7.499], [3.227, 2.929, 11.916], [5.678, 3.214, 12.663], [6.137, 9.443, 5.886], [8.503, 8.436, 17.61], [1.175, 7.317, 9.883], [4.024, 10.081, 11.156], [1.378, 4.753, 11.884], [8.085, 3.222, 13.81], [5.452, 5.758, 7.008], [7.795, 9.044, 16.263], [3.242, 7.932, 6.217], [4.287, 6.706, 6.402], [6.452, 6.929, 10.464], [4.372, 2.923, 6.41], [5.309, 5.519, 8.615], [1.601, 3.202, 11.57], [9.062, 4.925, 11.656], [3.915, 2.426, 16.215], [6.235, 3.559, 19.653], [2.668, 3.442, 21.734], [4.418, 4.856, 22.22], [3.749, 4.37, 16.047], [9.731, 9.01, 19.391], [4.418, 10.103, 22.233], [6.173, 5.968, 21.939], [2.592, 8.337, 16.448], [9.667, 3.438, 21.738], [0.918, 4.854, 22.22], [2.65, 9.095, 19.534], [4.433, 4.483, 20.151], [2.668, 0.716, 21.937], [9.576, 3.719, 19.531], [4.417, 8.73, 23.705], [10.42, 3.607, 16.247], [7.914, 3.481, 23.692], [4.324, 0.764, 17.322], [1.773, 3.986, 15.487], [9.669, 2.188, 23.322], [2.667, 8.69, 21.75], [4.415, 3.484, 23.69], [0.919, 10.102, 22.233], [6.29, 8.448, 16.303], [2.51, 0.066, 16.138], [3.949, 6.527, 16.444], [5.805, 6.771, 17.175], [2.685, 7.23, 19.143], [7.92, 4.854, 22.223], [0.918, 6.288, 23.75], [10.235, 7.15, 18.931], [4.419, 1.045, 23.75], [6.165, 3.444, 21.736], [6.166, 8.691, 21.75], [4.797, 2.273, 18.895], [1.267, 9.204, 17.833], [0.919, 1.044, 23.751], [0.921, 3.482, 23.69], [2.65, 8.203, 14.377], [2.669, 7.435, 23.329], [8.121, 3.16, 16.58], [7.924, 6.288, 23.753], [9.668, 0.711, 21.942], [6.17, 0.716, 21.939], [0.127, 2.576, 18.093], [6.454, 9.043, 13.638], [7.937, 9.722, 20.103], [0.891, 9.904, 20.173], [9.67, 5.966, 21.935], [9.666, 8.688, 21.748], [4.418, 6.289, 23.749], [6.108, 9.258, 19.482], [7.917, 10.102, 22.235], [6.169, 2.192, 23.32], [9.904, 5.177, 14.956], [3.004, 3.207, 19.507], [7.939, 4.766, 20.098], [2.56, 1.265, 18.568], [2.669, 2.192, 23.319], [4.39, 9.99, 20.166], [2.667, 5.968, 21.934], [1.138, 6.875, 16.525], [0.999, 4.449, 20.032], [0.946, 0.728, 17.436], [7.919, 1.043, 23.755], [9.67, 7.434, 23.329], [0.919, 8.729, 23.705], [6.17, 7.437, 23.331], [5.945, 7.396, 18.981], [7.914, 8.728, 23.706], [6.118, 4.621, 17.905], [9.625, 0.872, 13.643], [6.252, 0.219, 18.004], [7.957, 6.943, 12.931], [9.004, 9.364, 12.814], [9.679, 7.505, 10.943], [0.248, 1.648, 15.674], [4.985, 0.356, 15.106], [1.382, 5.943, 18.572], [1.554, 5.843, 13.85], [4.542, 0.307, 12.58], [9.571, 6.758, 16.914], [8.025, 1.217, 17.624], [5.79, 4.387, 15.481], [7.07, 4.403, 10.052], [8.492, 5.154, 13.576], [0.838, 2.264, 12.658], [2.787, 4.391, 17.938], [9.987, 4.924, 17.776], [2.735, 1.486, 14.244], [9.635, 0.186, 18.177]]}, "structure_after_r2SCAN": {"cell_angstrom": [10.5, 10.5, 29.0], "elements": "O Si O O O O Si O O O Si O O O Si O O Si O Si O Si O O O Si O Si Si O Si Si O O O O Si O O O O O Si O O O O O Si Si Si Si O O O O O O O O Si O O Si Si Si O O Si O Si O O Hf O Hf Hf Hf Hf O Hf O Hf Hf O O Hf O Hf O Hf O Hf O O Hf O O O Hf O Hf O O O O O O O O O O Hf O O O O O O O O O O O Hf Hf Hf O Hf O O Hf O O O O Hf O Hf O Hf O O O Nd O O O Nd O O Sc Nd O Sc Sc O O Sc O O O Nd O", "tags": "01010000100110100100010101110100001000111101111011010101101111101001001111221122122112121211222211111221222112212122211112221221111212111222212111111111111111111111", "positions_angstrom": [[2.121, 7.28, 5.245], [6.602, 8.524, 9.934], [10.264, 1.556, 7.98], [8.537, 2.387, 19.015], [2.691, 8.242, 7.735], [8.355, 8.876, 6.8], [4.831, 10.38, 6.129], [0.05, 10.174, 6.019], [7.279, 1.06, 13.102], [6.27, 8.581, 8.368], [0.687, 0.964, 6.756], [3.126, 9.154, 11.626], [1.361, 2.677, 10.029], [10.127, 7.461, 5.616], [2.132, 8.873, 12.902], [0.096, 8.623, 8.032], [5.405, 4.219, 6.395], [5.864, 5.636, 10.097], [1.073, 3.748, 7.585], [0.381, 2.865, 8.739], [3.674, 9.359, 5.55], [8.622, 4.063, 10.531], [3.021, 3.514, 5.722], [5.662, 9.675, 10.613], [0.8, 4.905, 5.261], [7.507, 4.273, 16.214], [8.166, 8.594, 10.136], [6.043, 10.575, 13.598], [0.868, 6.426, 5.829], [8.069, 5.776, 15.767], [1.425, 3.586, 6.01], [3.498, 0.993, 8.352], [4.831, 1.484, 5.655], [4.603, 10.494, 7.721], [4.464, 9.259, 17.487], [6.742, 6.724, 6.638], [9.913, 8.779, 6.57], [4.023, 2.496, 7.954], [3.559, 0.674, 9.975], [4.041, 4.758, 13.667], [8.605, 0.062, 15.604], [9.002, 8.18, 14.752], [6.857, 8.356, 6.882], [4.785, 4.95, 11.086], [1.026, 7.74, 12.605], [9.577, 3.691, 9.297], [8.074, 2.671, 11.222], [1.055, 6.288, 7.448], [4.459, 3.985, 12.299], [7.29, 2.623, 12.645], [1.317, 7.613, 8.338], [8.204, 8.448, 13.289], [0.813, 2.128, 5.607], [1.47, 10.262, 13.372], [2.126, 0.716, 7.499], [3.291, 2.874, 11.945], [5.77, 3.1, 12.609], [6.137, 9.443, 5.886], [9.096, 8.398, 17.286], [1.304, 7.317, 9.873], [4.25, 10.207, 11.118], [1.608, 4.8, 11.818], [8.236, 3.408, 13.678], [5.452, 5.758, 7.008], [8.319, 9.02, 15.988], [3.242, 7.932, 6.217], [4.287, 6.706, 6.402], [6.005, 7.146, 10.571], [4.372, 2.923, 6.41], [5.309, 5.519, 8.615], [1.676, 3.238, 11.546], [9.368, 5.012, 11.609], [4.12, 2.366, 15.909], [6.867, 3.587, 19.352], [3.315, 3.445, 21.437], [5.066, 4.859, 21.923], [4.109, 4.312, 15.78], [10.37, 8.981, 19.087], [5.065, 10.107, 21.937], [6.82, 5.971, 21.643], [3.087, 8.331, 16.206], [10.314, 3.442, 21.441], [1.565, 4.857, 21.923], [3.269, 9.121, 19.257], [5.058, 4.472, 19.849], [3.315, 0.719, 21.641], [10.18, 3.699, 19.274], [5.064, 8.733, 23.408], [10.839, 3.554, 15.992], [8.561, 3.484, 23.396], [4.89, 0.761, 16.98], [2.134, 3.927, 15.192], [10.316, 2.191, 23.025], [3.314, 8.693, 21.453], [5.062, 3.487, 23.394], [1.566, 10.105, 21.937], [6.821, 8.42, 16.075], [2.959, -0.008, 15.853], [4.445, 6.548, 16.182], [6.298, 6.724, 16.877], [3.231, 7.258, 18.83], [8.567, 4.857, 21.926], [1.565, 6.291, 23.454], [10.77, 7.099, 18.647], [5.066, 1.048, 23.453], [6.812, 3.447, 21.439], [6.813, 8.695, 21.453], [5.429, 2.375, 18.437], [1.771, 9.174, 17.601], [1.566, 1.047, 23.455], [1.568, 3.486, 23.394], [2.986, 8.197, 14.156], [3.316, 7.438, 23.032], [8.626, 3.093, 16.302], [8.571, 6.291, 23.457], [10.315, 0.714, 21.646], [6.817, 0.72, 21.643], [0.703, 2.574, 17.819], [6.715, 9.108, 13.428], [8.576, 9.699, 19.804], [1.506, 9.926, 19.889], [10.317, 5.969, 21.639], [10.313, 8.691, 21.452], [5.065, 6.292, 23.452], [6.741, 9.222, 19.206], [8.564, 10.105, 21.939], [6.816, 2.195, 23.024], [10.382, 5.24, 14.779], [3.617, 3.206, 19.207], [8.575, 4.768, 19.832], [3.144, 1.252, 18.343], [3.316, 2.196, 23.022], [5.034, 9.98, 19.877], [3.314, 5.972, 21.638], [1.642, 6.827, 16.262], [1.614, 4.441, 19.748], [1.514, 0.718, 17.206], [8.566, 1.046, 23.458], [10.317, 7.438, 23.032], [1.566, 8.733, 23.408], [6.817, 7.44, 23.034], [6.481, 7.387, 18.67], [8.561, 8.731, 23.41], [6.938, 4.765, 17.697], [9.858, 0.789, 13.535], [6.834, 0.187, 17.751], [8.1, 6.961, 12.722], [9.231, 9.381, 12.491], [9.862, 7.399, 10.932], [0.692, 1.584, 15.439], [5.59, 0.394, 15.086], [1.926, 5.954, 18.299], [1.925, 5.914, 13.733], [4.708, 0.379, 12.621], [10.1, 6.68, 16.603], [8.574, 1.175, 17.402], [6.108, 4.15, 15.428], [7.298, 4.873, 10.069], [8.804, 5.308, 13.574], [0.886, 2.348, 12.656], [3.302, 4.404, 17.674], [10.454, 4.891, 17.515], [2.803, 1.561, 14.075], [10.203, 0.174, 17.912]]}, "notes_on_the_results": {"known_limit": "Where our DFT code holds a lanthanide's 4f shell in the core, it uses pslibrary's PAW files with an added f projector. That projector was set by agreement with VASP, so a repeat in VASP isn't wholly independent. "}, "run_times": ["melt and quench of 2 cells with the learned potential PET-MAD, 64 runs (164 atoms): 2,202 to 6,378 s each on 4 vCPUs (AMD EPYC, Intel Xeon).", "r²SCAN relaxation in our DFT code, 128 runs (164 atoms): 132 to 704 s each on 16 vCPUs (AMD EPYC, Intel Xeon).", "HSE06 single point in our DFT code, 4 runs (164 atoms): 435 to 778 s each on 16 vCPUs (AMD EPYC)."]}